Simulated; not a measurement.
{"formula": "Ag2In2SiSe6", "space_group": "Cc", "property": "surface energy and band edges", "of": {"face": "(1 1 0)", "terminations": ["Se, with Si at 0.67 Å beneath it as cut", "2 Ag, with 2 Se at 1.01 Å beneath it as cut"]}, "method": {"name": "r²SCAN+rVV10 on a slab", "program": "dft"}, "notes": ["The slab's two sides differ, so its energy and stress are their means, and any pair of numbers is in the order of the terminations.", "The slab is bare and stoichiometric. A learned potential (PET-OMat) chose its cut and starting positions, from which r²SCAN+rVV10 relaxed it, with its middle held.", "The remaining notes are on the crystal's structure and ground state.", "r²SCAN+rVV10 puts Cu's and Ag's filled d levels too high, so such a compound's gap is typically 0.6 to 1.1 eV too narrow, and can close."], "caution": "Some of these results are doubtful; see the notes after them.", "values": {"mean_surface_energy_J_per_m2": null, "ionisation_energy_eV": null, "electron_affinity_eV": null}, "structure": {"cell": {"a": 12.702, "b": 7.45, "c": 12.642, "beta": 109.45}, "sites": [["Ag", "4a", 0, 0.0918, 0], ["Ag", "4a", 0.2013, 0.2931, 0.6633], ["In", "4a", 0.0198, 0.4047, 0.3087], ["In", "4a", 0.3376, 0.0598, 0.0079], ["Si", "4a", 0.2723, 0.2356, 0.25], ["Se", "4a", 0.0107, 0.2617, 0.494], ["Se", "4a", 0.1962, 0.0058, 0.8043], ["Se", "4a", 0.1976, 0.2674, 0.0619], ["Se", "4a", 0.2285, 0.4796, 0.335], ["Se", "4a", 0.392, 0.2391, 0.6214], ["Se", "4a", 0.4598, 0.2466, 0.2946]], "relaxed_in": "r²SCAN+rVV10", "starting_structure": "a calculated one from the Materials Project", "slab": {"atoms": 44, "thickness_A": 12.7, "surface_cell": {"a": 7.36, "b": 12.64, "gamma": 73.3}}}, "ground_state": {"method": "r²SCAN+rVV10", "program": "dft", "energy_above_hull_meV_per_atom": 0, "magnetic_order": "none"}, "notes_on_the_results": {"notes": ["More than 3.5 Å below the face, neighbouring atoms move 0.5 Å against each other as the slab relaxes, so it may no longer be a piece of this crystal. So its figures are unreliable, and none is given as a value.", "The cut breaks 5.6 Ag–Se (2.64 to 2.80 Å) and 1.1 Si–Se (2.27 Å) bonds per nm², besides 2.2 Ag–Se (3.43 to 3.51 Å) contacts, for the two new faces together."], "on_the_method": {"known_error": "None applies, since it gives no value."}}, "run_times": {"this_property": ["The learned potential PET-OMat, first guess at the structure, which DFT may not use (22 atoms): 9 s on 4 vCPUs (AMD EPYC).", "The learned potential PET-OMat, screening and relaxations of candidate slabs, 5 runs (at most 128 atoms): from 68 s (1 face) to 6.0 min (14 faces) on 16 vCPUs, summing to 13 min.", "r²SCAN+rVV10 single point, 35 runs: from 17 s (22 atoms, 48 k-points) to 15 min (132 atoms, 20 k-points, cell with vacuum) on 16 vCPUs, summing to 1.7 h.", "r²SCAN+rVV10 relaxation in a fixed cell, 3 runs (44 atoms, 6 k-points, cell with vacuum): from 65 s (7 steps) to 91 s (9 steps) on 16 vCPUs (AMD EPYC), summing to 3.7 min.", "r²SCAN+rVV10 single point with band energies, 2 runs (22 atoms, bands at 1 k-point): 14 s (32 k-points) and 14 s (30 k-points) on 16 vCPUs (AMD EPYC).", "HSE06 single point (22 atoms, 30 k-points): 42 s on 32 vCPUs (AMD EPYC).", "Together these used 33 vCPU-hours.", "These runs were for 9 cuts of its faces together."]}}